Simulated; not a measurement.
{"series": "Capture at the levels of B_Si–Si_N in β-Si₃N₄", "what_changes": "the charge", "about": "These values are gathered from the members' own records, and the series may have further members that aren't given here. A pair of members is compared in the methods that have both. The methods disagree on it if two put it in opposite orders, each by more than any stated margin, and it's otherwise too close to tell if one is within that margin. Signs are counted likewise. A percentage is null where the mean size is within the margin. Agreement between methods doesn't show that they're right.", "quantities": [{"quantity": "the level above the valence band, in eV", "methods_and_checks": ["DFT, in supercells of 120 to 224 sites, with the screened hybrid HSE06, r²SCAN with 1/ε∞ of exact exchange (DD-r²SCAN), the middle-range hybrid HISS and plain r²SCAN. Each has its own band edges and its own curves, along the line between the two charges' minima. A small v is a vacancy. HSE06's levels passed their lab check, missing 55 measured ones, mostly in Si, Ge and GaN, by 0.13 eV on average (10% of the gap), while HISS's and r²SCAN's failed it. HSE06's differences within a host missed by 0.14 eV, nearly their own mean size, its only three in oxides were about 0.4 eV too shallow, and no gate oxide or silicon nitride was checked."], "members": [{"member": "(+2/+1)", "note": "It lies on site 1 of N's 2 kinds (3 Si at a mean 1.73 Å in the crystal). Its own record has further notes.", "HSE06": 1.52, "DD-r²SCAN": 1.99, "HISS": 1.99, "r²SCAN": 0.85}, {"member": "(+1/0)", "note": "It lies on site 1 of N's 2 kinds (3 Si at a mean 1.73 Å in the crystal). Its own record has further notes. The search for starts, in HSE06 or r²SCAN, met a state well under its own lowest B_Si–Si_N(0), at this charge or another, in which the host had rearranged further or another defect had formed. That state wasn't taken as a start.", "HSE06": 1.68, "DD-r²SCAN": 2.26, "HISS": 2.13, "r²SCAN": 1.15}, {"member": "(0/-1)", "note": "It lies on site 1 of N's 2 kinds (3 Si at a mean 1.73 Å in the crystal). -1 is never the stable charge. Its own record has further notes. The search for starts, in HSE06 or r²SCAN, met a state well under its own lowest B_Si–Si_N(0), at this charge or another, in which the host had rearranged further or another defect had formed. That state wasn't taken as a start. The search for starts, in HSE06 or r²SCAN, met a state well under its own lowest B_Si–Si_N(-1), at this charge or another, in which the host had rearranged further or another defect had formed. That state wasn't taken as a start.", "HSE06": 4.26, "DD-r²SCAN": 4.74, "HISS": 4.8, "r²SCAN": 3.54}], "agreement": {"margin": 0.03, "all methods": {"on_each_member's_sign": {"agree": 3, "disagree": 0}, "on_each_pair's_order": {"agree": 3, "disagree": 0}}, "DD-r²SCAN against HSE06": {"on_each_member's_sign": {"agree": 3, "disagree": 0}, "on_each_pair's_order": {"agree": 3, "disagree": 0}, "mean_difference": 0.51, "mean_absolute_difference_as_percent_of_the_mean_size": 20.5, "mean_absolute_difference_in_changes_between_members_as_percent_of_their_mean_size": 4.0}, "HISS against HSE06": {"on_each_member's_sign": {"agree": 3, "disagree": 0}, "on_each_pair's_order": {"agree": 3, "disagree": 0}, "mean_difference": 0.487, "mean_absolute_difference_as_percent_of_the_mean_size": 19.6, "mean_absolute_difference_in_changes_between_members_as_percent_of_their_mean_size": 3.3}, "r²SCAN against HSE06": {"on_each_member's_sign": {"agree": 3, "disagree": 0}, "on_each_pair's_order": {"agree": 3, "disagree": 0}, "mean_difference": -0.64, "mean_absolute_difference_as_percent_of_the_mean_size": 25.7, "mean_absolute_difference_in_changes_between_members_as_percent_of_their_mean_size": 6.9}}}, {"quantity": "the mean of the two charges' relaxation energies, in eV", "methods_and_checks": ["DFT, in supercells of 120 to 224 sites, with the screened hybrid HSE06, r²SCAN with 1/ε∞ of exact exchange (DD-r²SCAN), the middle-range hybrid HISS and plain r²SCAN. Each has its own band edges and its own curves, along the line between the two charges' minima. A small v is a vacancy. These missed their lab check: 20 in HSE06, mostly in GaN, were too large by 0.17 eV on average (53% of their mean), as an offset and not a factor, though changes within a host were good to 28%."], "members": [{"member": "(+2/+1)", "note": "It lies on site 1 of N's 2 kinds (3 Si at a mean 1.73 Å in the crystal). Its own record has further notes.", "HSE06": 1.43, "DD-r²SCAN": 1.49, "HISS": 1.59, "r²SCAN": 1.31}, {"member": "(+1/0)", "note": "It lies on site 1 of N's 2 kinds (3 Si at a mean 1.73 Å in the crystal). Its own record has further notes.", "HSE06": 0.99, "DD-r²SCAN": 1.09, "HISS": 1.13, "r²SCAN": 0.94}, {"member": "(0/-1)", "note": "It lies on site 1 of N's 2 kinds (3 Si at a mean 1.73 Å in the crystal). -1 is never the stable charge. Its own record has further notes.", "HSE06": 1.27, "DD-r²SCAN": 1.36, "HISS": 1.39, "r²SCAN": 1.25}], "agreement": {"margin": 0.03, "all methods": {"on_each_member's_sign": {"agree": 3, "disagree": 0}, "on_each_pair's_order": {"agree": 3, "disagree": 0}}, "DD-r²SCAN against HSE06": {"on_each_member's_sign": {"agree": 3, "disagree": 0}, "on_each_pair's_order": {"agree": 3, "disagree": 0}, "mean_difference": 0.0833, "mean_absolute_difference_as_percent_of_the_mean_size": 6.8, "mean_absolute_difference_in_changes_between_members_as_percent_of_their_mean_size": 9.1}, "HISS against HSE06": {"on_each_member's_sign": {"agree": 3, "disagree": 0}, "on_each_pair's_order": {"agree": 3, "disagree": 0}, "mean_difference": 0.14, "mean_absolute_difference_as_percent_of_the_mean_size": 11.4, "mean_absolute_difference_in_changes_between_members_as_percent_of_their_mean_size": 9.1}, "r²SCAN against HSE06": {"on_each_member's_sign": {"agree": 3, "disagree": 0}, "on_each_pair's_order": {"agree": 3, "disagree": 0}, "mean_difference": -0.0633, "mean_absolute_difference_as_percent_of_the_mean_size": 5.1, "mean_absolute_difference_in_changes_between_members_as_percent_of_their_mean_size": 22.7}}}, {"quantity": "the classical barrier to capturing an electron, in eV, where the level is in the gap and the curves give one under 2.5", "methods_and_checks": ["DFT, in supercells of 120 to 224 sites, with the screened hybrid HSE06, r²SCAN with 1/ε∞ of exact exchange (DD-r²SCAN), the middle-range hybrid HISS and plain r²SCAN. Each has its own band edges and its own curves, along the line between the two charges' minima. A small v is a vacancy. These missed their lab check: half of 16 in HSE06 were 0.12 to 2.3 eV where the measured activation energy is under 0.09, so a high one doesn't show that the real capture is slow."], "members": [{"member": "(+2/+1)", "note": "It lies on site 1 of N's 2 kinds (3 Si at a mean 1.73 Å in the crystal). Its own record has further notes. HSE06's is 1.9 to over 2.5, by where the extension begins. r²SCAN's rests on an extended curve. In HSE06 the range of the electron's barrier includes an extension from a point at which two orbitals seem to mix, which tends to be too high."}, {"member": "(+1/0)", "note": "It lies on site 1 of N's 2 kinds (3 Si at a mean 1.73 Å in the crystal). Its own record has further notes. HSE06's and r²SCAN's rest on an extended curve."}, {"member": "(0/-1)", "note": "It lies on site 1 of N's 2 kinds (3 Si at a mean 1.73 Å in the crystal). -1 is never the stable charge. Its own record has further notes. HSE06's, DD-r²SCAN's and HISS's rest on an extended curve.", "HSE06": 0.0, "HISS": 0.01, "r²SCAN": 0.0}]}, {"quantity": "the classical barrier to capturing a hole, in eV, where the level is in the gap and the curves give one under 2.5", "methods_and_checks": ["DFT, in supercells of 120 to 224 sites, with the screened hybrid HSE06, r²SCAN with 1/ε∞ of exact exchange (DD-r²SCAN), the middle-range hybrid HISS and plain r²SCAN. Each has its own band edges and its own curves, along the line between the two charges' minima. A small v is a vacancy. These missed their lab check: half of 16 in HSE06 were 0.12 to 2.3 eV where the measured activation energy is under 0.09, so a high one doesn't show that the real capture is slow."], "members": [{"member": "(+2/+1)", "note": "It lies on site 1 of N's 2 kinds (3 Si at a mean 1.73 Å in the crystal). Its own record has further notes.", "HSE06": 0.02, "r²SCAN": 0.02}, {"member": "(+1/0)", "note": "It lies on site 1 of N's 2 kinds (3 Si at a mean 1.73 Å in the crystal). Its own record has further notes. DD-r²SCAN's and HISS's rest on an extended curve.", "r²SCAN": 0.03}, {"member": "(0/-1)", "note": "It lies on site 1 of N's 2 kinds (3 Si at a mean 1.73 Å in the crystal). -1 is never the stable charge. Its own record has further notes. HSE06's is not found, as the level stops moving."}]}]}